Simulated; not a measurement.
{"formula": "Cd4Te3Se", "space_group": "Pmm2", "property": "point defect", "of": {"defect": "Te vacancy", "site": ["Te", "1c", 0.5, 0, 0.2603]}, "method": {"name": "r²SCAN+rVV10 supercell at one k-point, searched from several starting structures in PBEsol, corrected for its size, and set against HSE06's band edges", "program": "VASP 6.6.1, with our DFT code for the band edges and the permittivity, and pydefect 0.10.1 for the correction", "known_error": "Seven anion vacancies' levels were 0.6 eV from measured ones on average; formation energies were 0.5 eV off for Schottky and Frenkel pairs, nearly all in halides, and a like calculation of neutral oxygen vacancies was 0.8 eV off."}, "notes": ["The remaining notes are on the crystal's structure and ground state.", "Without spin–orbit coupling, a narrow gap in r²SCAN+rVV10 of a compound of Sb, Te, Hg or Tl can be too wide as well as too narrow.", "With spin–orbit coupling a gap in r²SCAN+rVV10 is usually too narrow, so it needn't be nearer the real one than the gap without."], "caution": "Some of these results are doubtful; see the notes after them.", "values": {"host_band_gap_eV": 1.39, "stable_charges": [2, 0], "further_charges_may_be_stable": true, "transition_levels": [{"charges": "+2/0", "above_valence_band_eV": 0.76, "below_conduction_band_eV": 0.63}], "formation_energy_with_fermi_level_at_valence_band_top_eV": {"+2": 0.1, "+1": 1.35, "0": 1.62}, "formation_energy_with_fermi_level_in_mid_gap_eV": 1.49, "growth_for_these_energies": {"favours_the_defect": "most", "chemical_potentials_from_elements_at_0_K_eV": {"Te": -1.03}, "in_equilibrium_with": ["the phases into which the crystal would decompose, in its place", "elemental Cd", "solid CdTe from the Materials Project"]}, "opposite_growth": {"chemical_potentials_from_elements_at_0_K_eV": {"Te": 0.0}, "in_equilibrium_with": ["the phases into which the crystal would decompose, in its place", "elemental Te"], "adds_to_formation_energy_eV": 1.03}, "capture_of_a_carrier": {"charge_before": 1, "captures": "electron", "zero_phonon_line_eV": 1.13, "relaxation_energy_eV": 0.78, "mean_phonon_energy_meV": 9, "huang_rhys_factor": 87.7, "classical_barrier_to_nonradiative_capture_eV": 0.04, "emission_peak_if_radiative_eV": null, "emission_width_at_300_K_eV": null}}, "structure": {"cell": {"a": 4.538, "b": 9.084, "c": 6.394}, "sites": [["Cd", "1a", 0, 0, 0], ["Cd", "1b", 0, 0.5, 0.0353], ["Cd", "2h", 0.5, 0.2618, 0.5], ["Te", "1c", 0.5, 0, 0.2603], ["Te", "2g", 0, 0.2581, 0.7595], ["Se", "1d", 0.5, 0.5, 0.2581]], "relaxed_in": "r²SCAN+rVV10", "starting_structure": "a calculated one from the Materials Project"}, "ground_state": {"method": "r²SCAN+rVV10", "program": "our DFT code", "energy_above_hull_meV_per_atom": 8, "magnetic_order": "none"}, "notes_on_the_results": {"notes": ["Charges from +2 to 0 were calculated, in a supercell of 48 atoms whose images lie 11.1 Å apart. There, at one mean-value k-point, away from Γ, VASP relaxed eight defect structures with PBEsol, and then, with r²SCAN+rVV10, the best at each charge that the defect held. A relaxation stops, often at its first step in the second functional, once it is predicted to gain under 4 meV more in the first or 8 meV in the second, and that gain is counted. One that runs out of steps may have up to 50 meV left. The size correction (after Kumagai and Oba) uses a static permittivity of 10.4 to 10.5 by axis. Of two sites it is on the one that is lowest at a charge of +2, by 0.13 eV in PBEsol. Its other charges were started only there, and on another site its levels may differ.", "Aligned by the mean electrostatic potential, HSE06's valence-band top lies 0.22 eV below r²SCAN+rVV10's, and its conduction-band bottom 0.20 eV above r²SCAN+rVV10's, whose gap is 0.97 eV with the supercell's settings. These values leave out spin–orbit coupling, which narrows the ground state's gap by 0.21 eV. Unless it is said below, a deep level stays put while those edges move, so its depth changes by that edge's shift.", "The level (+2/0) takes more than one electron at once (negative U), and there the charge +1 lies 0.50 eV higher.", "At a charge of +2, its 4 nearest Cd (at first 2.82 Å away) move about 0.7 Å outwards. At a charge of 0, its 4 nearest Cd (at first 2.82 Å away) move by up to 0.5 Å outwards and 0.9 Å inwards.", "These energies put the crystal 8 meV per atom above its competing phases of other formulas, which is within the functional's error, so it is taken as level with them, which narrows the chemical potentials' range or fixes them.", "At a charge of +1 the defect can capture an electron from the conduction-band bottom, which frees 1.13 eV. The atoms then move, by 8.2 amu^½ Å in mass-weighted distance, and give 0.78 eV to phonons, so the emission peaks at 0.34 eV. Of that relaxation, 0.06 eV is the correction for the cell's size, mostly for the ions' polarisation beyond it. The motion and its forces are only those within the cell. By the forces that set off that motion, the phonons' mean energy is 9 meV, and so the Huang–Rhys factor is 88. That makes the band 0.20 eV wide at half its height in the cold, and 0.48 eV at 300 K. The two states' parabolas cross 0.04 eV up, which is the classical barrier to capture without light. Any error in HSE06's gap passes into these energies. This capture is at the level (+1/0), 0.27 eV above the valence-band top and 1.13 eV below the conduction-band bottom. That isn't among the levels above, since the state at a charge of +1 misses being stable by 0.50 eV where it comes nearest. In that state, with one unpaired electron and 40% of the atoms' spin on two Cd, its 4 nearest Cd (at first 2.82 Å away) move by up to 0.6 Å outwards and 0.4 Å inwards. Stiff modes rule the phonons' mean energy, so the Huang–Rhys factor is a lower bound. By these energies so much of what the capture frees goes to phonons that it would hardly give light, so its peak and width are only for information. In our tests in GaN, this method's emission peaks were 0.15 to 0.9 eV too low.", "No run was made at a negative charge, since the search stops where PBEsol shows no level of the defect's own for more electrons, so such a state isn't ruled out."]}, "run_times": {"this_property": ["Our DFT code, r²SCAN single point, 2 runs (8 atoms): 12 s (36 k-points) and 19 s (140 k-points) on 4 vCPUs.", "Our DFT code, r²SCAN single point with band energies, 3 runs (8 atoms): from 8 s (36 k-points, bands at 4 k-points) to 22 s (36 k-points, bands at 78 k-points) on 4 vCPUs, summing to 50 s.", "Our DFT code, HSE06 single point with band energies (8 atoms, 72 k-points, bands at 1 k-point): 98 s on 16 vCPUs (AMD EPYC).", "Our DFT code, r²SCAN DFPT Γ-point phonons, permittivity and Born charges with their ground state (8 atoms, 96 k-points, 350-point k-mesh for the density and further k-points of its own for the field's response): 18 min on 4 vCPUs (Intel Xeon 6975P-C).", "pydefect, finite-size charge corrections, 8 runs: 1 to 4 s each on 4 vCPUs, summing to 20 s.", "Its runs, timed or not, include those on the perfect crystal, and any on an element, but not those behind its hull of competing phases."]}}